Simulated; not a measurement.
{"formula": "Tb4PtGa12", "space_group": "Im-3m", "property": "Bader charges", "method": {"name": "r²SCAN, with Bader's analysis of the density", "program": "our DFT code", "known_error": "In our tests on ten compounds of lanthanides with 4f in the core, our DFT code's charge on the lanthanide was 0.03 to 0.08 e higher than VASP's, and no other element's differed by more."}, "notes": ["Sites are numbered by element in the order of the structure's list, and are given only where an element's atoms differ by 0.05 e or more.", "A Bader charge is not an oxidation state: in a salt it's usually smaller, and in an alloy it also counts how the atoms share the space.", "Our own script averages the atoms' charges, and gives any maximum of the density on a bond between two like atoms of a non-metal or metalloid to those atoms.", "Electrons between the atoms, as in an electride, count as an atom's unless the density has a maximum there.", "The values leave out spin–orbit coupling.", "The remaining notes are on the crystal's structure and ground state.", "Tb is calculated as trivalent, with its 4f electrons held in the core, so their moment and levels are left out. Its PAW file is pslibrary's, regenerated with an added f projector that was set by agreement with VASP.", "The ground state's values with spin–orbit coupling are our DFT code's without it, plus the changes that VASP finds in r²SCAN, since our DFT code can't add it with our PAW files that hold 4f electrons in the core."], "structure": {"cell": {"a": 8.57}, "sites": [["Tb", "8c", 0.25, 0.25, 0.25], ["Pt", "2a", 0, 0, 0], ["Ga", "12d", 0.25, 0, 0.5], ["Ga", "12e", 0.2979, 0, 0]], "relaxed_in": "r²SCAN", "starting_structure": "a calculated one from the Materials Project"}, "values": {"mean_charges_e": {"Tb": 1.42, "Pt": -1.28, "Ga": -0.37}, "charges_of_unlike_sites_e": {"Ga1": -0.45, "Ga2": -0.28}, "mean_basin_volumes_Å3": {"Tb": 17.1, "Pt": 24.0, "Ga": 18.5}}, "ground_state": {"method": "r²SCAN", "program": "our DFT code", "energy_above_hull_meV_per_atom": 0, "magnetic_order_without_4f_moments": "none"}, "run_times": {"this_property": ["Our DFT code, r²SCAN single point with Bader charges (17 atoms, 7×7×7 k-mesh): 32 s on 4 vCPUs (AMD EPYC)."]}}